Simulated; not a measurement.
{"material": "ScP on AlAs(001)", "family": "metallic compounds on III–V and II–VI semiconductors", "design": {"semiconductor": "AlAs", "face": "(001)", "contact": "ScP"}, "name": "ScP on AlAs(001)", "semiconductor": "AlAs", "semiconductor_face": "(001)", "contact": "ScP", "contact_structure": "relaxed from COD 2310238", "contact_space_group": "Fm-3m", "spin": "none, so any magnetic order is left out", "terminating_element": null, "segregated_element": null, "method": "Periodic cells of alternating semiconductor and contact, each with two interfaces and its own orientation of the contact, which takes the strain. The learned potential PET-MAD chose each cell's endings and arrangement. Our DFT code then relaxed all but the semiconductor's middle in r²SCAN (PAW, 480 eV). A barrier joins r²SCAN's Fermi level to the bulk's HSE06 band edges through the electrostatic potential in that middle, with spin–orbit coupling in the valence edge. It and the interface energy are means of the cell's two interfaces. The interface energy is against the bulk semiconductor and the strained contact, whose strain energy is the learned potential's, at the chemical potentials given, and against the pure element for any added atoms. A relaxation has settled once its forces are under 0.12 eV/Å and the next step promises under 0.03 eV, or once they are under 0.35 eV/Å and two steps have gained under 0.03 eV.", "check_against_measurements": {"summary": "This method failed its comparison with measurements on such contacts. Against 47 published barriers of cleanly laid contacts on III–V crystals, nearly all pure metals and two on an antimony-covered face, it was 0.30 eV off (root mean square), and 0.19 eV too low on average. The difference between two contacts on one crystal was 0.22 eV off, which is worse than the 0.17 eV of predicting none, though the difference between two semiconductors under one metal did beat that. These compounds, the ordered alloys and interface energies are unchecked. So these values are this method's, and aren't known to be a real contact's.", "properties": {}}, "notes": ["arsenic's chemical potential is against its layers as r²SCAN relaxed them, which lie much further apart than in grey arsenic", "every interface is clean and at 0 K; the search lets the outer 3 to 4 Å of each crystal mix, which for a reactive metal can take up most or all of the contact, as that may be only 11 Å thick", "the search is short and can miss the lowest arrangement, and the barriers have no image lowering or band bending", "the k-mesh is shifted to leave out the zone's centre, so states at a band's very edge aren't sampled; a negative barrier means that the Fermi level lies in the band, and its size is rough", "VASP supplied the band edges' small steps from the k-mesh to the true extrema, and the spin–orbit shift"], "caution": "Some of these results are doubtful; see the notes after them.", "electron_barrier_eV": 0.6, "hole_barrier_eV": 1.39, "hse06_band_gap_eV": 1.99, "interface_energy_J_per_m2": 0.98, "values_are": "means over the cells", "cells_without_a_result": 0, "barrier_standard_error_eV": 0.3, "barrier_standard_error_is": "from these cells' scatter", "chemical_potentials_against_the_elements_eV": {"Al": -0.63, "As": -0.63, "Sc": -1.71, "P": -1.71}, "cells": [{"contact_face": "(110)", "contact_strains_percent": [6.7, 0.6], "area_angstrom2": 64.4, "formula": "Al32As37P15Sc21", "electron_barrier_eV": 0.76, "hole_barrier_eV": 1.23, "interface_energy_J_per_m2": 1.05, "rough_electron_barriers_at_the_semiconductors_upper_and_lower_faces_from_the_field_in_its_middle_eV": [0.43, 1.09], "k_mesh": [6, 2, 1], "largest_force_eV_per_angstrom": 0.1, "relaxation_settled": true, "thickest_mixed_layer_angstrom": 0.0, "contact_atoms": 36, "contact_atoms_over_3.6_angstrom_from_the_semiconductors": 22, "structure_from_the_learned_potential": {"lattice_angstrom": [[4.014, 4.014, 0.0], [-8.028, 8.028, 0.0], [-0.342, -0.17, 35.862]], "species": ["P", "P", "P", "Sc", "Sc", "Sc", "Sc", "Sc", "Sc", "As", "As", "As", "As", "Al", "Al", "Al", "Al", "As", "As", "As", "As", "Al", "Al", "Al", "Al", "As", "As", "As", "As", "Al", "Al", "Al", "Al", "As", "As", "As", "As", "Al", "Al", "Al", "Al", "As", "As", "As", "As", "Al", "Al", "Al", "Al", "As", "As", "As", "As", "Al", "Al", "Al", "Al", "As", "As", "As", "As", "Al", "Al", "Al", "Al", "As", "As", "As", "As", "Al", "Al", "Al", "As", "Al", "As", "As", "As", "As", "Sc", "Sc", "Sc", "Sc", "Sc", "P", "P", "Sc", "P", "Sc", "P", "Sc", "P", "Sc", "P", "Sc", "P", "Sc", "P", "Sc", "P", "Sc", "P", "Sc", "P", "Sc", "P"], "cartesian_positions_angstrom": [[-4.166, 10.449, -14.264], [-1.43, 7.741, -14.243], [1.29, 5.149, -14.18], [-3.468, 5.757, -14.181], [-6.169, 8.409, -14.103], [-0.696, 3.184, -14.068], [-2.888, 9.052, -12.584], [-0.031, 6.482, -12.497], [2.642, 3.759, -12.411], [-4.828, 6.899, -12.148], [-2.09, 4.606, -12.137], [0.5, 1.831, -12.008], [-4.088, 10.32, -10.744], [-1.403, 5.788, -9.976], [1.432, 6.028, -9.929], [-5.871, 6.254, -9.936], [1.786, 1.928, -9.862], [-1.906, 8.004, -8.755], [1.883, 4.024, -8.52], [-1.957, 3.93, -8.493], [-6.02, 8.066, -8.368], [-3.892, 8.063, -7.158], [-0.008, 8.043, -7.147], [3.928, 3.981, -7.097], [-0.021, 3.996, -7.006], [-0.007, 1.966, -5.659], [-0.014, 6.052, -5.677], [-4.001, 6.04, -5.725], [-4.004, 10.02, -5.679], [-2.007, 10.034, -4.257], [2.007, 2.007, -4.257], [-2.007, 2.007, -4.257], [-2.007, 6.021, -4.257], [-6.021, 8.028, -2.838], [2.007, 4.014, -2.838], [-2.007, 4.014, -2.838], [-2.007, 8.028, -2.838], [0.0, 8.028, -1.419], [-4.014, 8.028, -1.419], [0.0, 0.0, -1.419], [0.0, 4.014, -1.419], [-4.014, 6.021, 0.0], [-4.014, 10.034, 0.0], [0.0, 2.007, 0.0], [0.0, 6.021, 0.0], [-2.007, 2.007, 1.419], [-2.007, 6.021, 1.419], [-2.007, 10.034, 1.419], [2.007, 2.007, 1.419], [-2.007, 4.014, 2.838], [-2.007, 8.028, 2.838], [-6.021, 8.028, 2.838], [2.007, 4.014, 2.838], [0.0, 0.0, 4.257], [0.0, 4.014, 4.257], [-4.014, 4.014, 4.257], [-4.014, 8.028, 4.257], [0.043, 2.019, 5.656], [-0.073, 6.028, 5.662], [-4.01, 5.992, 5.753], [-4.008, 10.035, 5.716], [-2.027, 2.089, 6.922], [2.008, 2.067, 7.131], [-2.022, 9.9, 7.16], [-2.0, 6.022, 7.198], [-5.971, 7.997, 8.382], [2.157, 4.245, 8.438], [-1.927, 3.921, 8.484], [-2.031, 7.919, 8.803], [-7.833, 8.23, 9.875], [0.192, 7.537, 9.89], [-4.256, 7.944, 10.053], [0.926, 5.102, 10.421], [-0.867, 3.446, 10.727], [-4.421, 10.183, 10.798], [0.197, 1.588, 12.016], [-2.694, 4.286, 12.153], [-4.968, 6.99, 12.265], [2.232, 3.58, 12.468], [-0.477, 6.155, 12.573], [-3.065, 9.108, 12.678], [-1.194, 2.852, 14.215], [-6.387, 8.34, 14.234], [-1.726, 7.604, 14.286], [0.835, 4.872, 14.266], [-3.756, 5.669, 14.276], [-4.443, 10.367, 14.348], [-0.443, 6.254, 16.149], [0.214, 1.6, 16.056], [-3.108, 8.969, 16.164], [-2.443, 4.244, 16.082], [2.216, 3.604, 16.146], [-5.122, 6.974, 16.103], [-3.78, 5.604, 17.98], [0.895, 4.936, 17.97], [-6.477, 8.3, 17.985], [-1.774, 7.609, 17.963], [-1.104, 2.926, 17.984], [-4.462, 10.298, 17.968], [-3.129, 8.943, 19.78], [-2.429, 4.259, 19.84], [2.229, 3.611, 19.804], [-5.147, 6.953, 19.842], [-0.418, 6.274, 19.793], [0.223, 1.604, 19.884]]}, "structure_relaxed_in_r2scan": {"lattice_angstrom": [[4.014, 4.014, 0.0], [-8.028, 8.028, 0.0], [-0.336, -0.169, 35.816]], "species": ["P", "P", "P", "Sc", "Sc", "Sc", "Sc", "Sc", "Sc", "As", "As", "As", "As", "Al", "Al", "Al", "Al", "As", "As", "As", "As", "Al", "Al", "Al", "Al", "As", "As", "As", "As", "Al", "Al", "Al", "Al", "As", "As", "As", "As", "Al", "Al", "Al", "Al", "As", "As", "As", "As", "Al", "Al", "Al", "Al", "As", "As", "As", "As", "Al", "Al", "Al", "Al", "As", "As", "As", "As", "Al", "Al", "Al", "Al", "As", "As", "As", "As", "Al", "Al", "Al", "As", "Al", "As", "As", "As", "As", "Sc", "Sc", "Sc", "Sc", "Sc", "P", "P", "Sc", "P", "Sc", "P", "Sc", "P", "Sc", "P", "Sc", "P", "Sc", "P", "Sc", "P", "Sc", "P", "Sc", "P", "Sc", "P"], "cartesian_positions_angstrom": [[-4.169, 10.459, -14.228], [-1.432, 7.755, -14.197], [1.294, 5.159, -14.15], [-3.46, 5.764, -14.153], [-6.168, 8.424, -14.107], [-0.715, 3.179, -14.056], [-2.908, 9.049, -12.554], [-0.036, 6.469, -12.464], [2.645, 3.8, -12.379], [-4.874, 6.937, -12.158], [-2.078, 4.621, -12.126], [0.544, 1.8, -12.026], [-4.088, 10.343, -10.692], [-1.405, 5.775, -9.955], [1.48, 6.016, -9.965], [-5.869, 6.277, -9.931], [1.785, 1.895, -9.865], [-1.908, 8.009, -8.746], [1.877, 4.007, -8.518], [-1.964, 3.918, -8.48], [-6.017, 8.06, -8.332], [-3.889, 8.074, -7.154], [-0.005, 8.041, -7.149], [3.922, 3.97, -7.1], [-0.027, 3.991, -7.008], [-0.008, 1.961, -5.649], [-0.012, 6.051, -5.665], [-4.001, 6.041, -5.715], [-4.004, 10.021, -5.658], [-2.007, 10.034, -4.257], [2.007, 2.007, -4.257], [-2.007, 2.007, -4.257], [-2.007, 6.021, -4.257], [-6.021, 8.028, -2.838], [2.007, 4.014, -2.838], [-2.007, 4.014, -2.838], [-2.007, 8.028, -2.838], [0.0, 8.028, -1.419], [-4.014, 8.028, -1.419], [0.0, 0.0, -1.419], [0.0, 4.014, -1.419], [-4.014, 6.021, 0.0], [-4.014, 10.034, 0.0], [0.0, 2.007, 0.0], [0.0, 6.021, 0.0], [-2.007, 2.007, 1.419], [-2.007, 6.021, 1.419], [-2.007, 10.034, 1.419], [2.007, 2.007, 1.419], [-2.007, 4.014, 2.838], [-2.007, 8.028, 2.838], [-6.021, 8.028, 2.838], [2.007, 4.014, 2.838], [0.0, 0.0, 4.257], [0.0, 4.014, 4.257], [-4.014, 4.014, 4.257], [-4.014, 8.028, 4.257], [0.037, 2.019, 5.652], [-0.079, 6.026, 5.659], [-4.014, 5.992, 5.742], [-4.015, 10.034, 5.693], [-2.035, 2.081, 6.938], [2.012, 2.055, 7.127], [-2.041, 9.89, 7.157], [-2.01, 6.021, 7.21], [-5.978, 7.988, 8.363], [2.189, 4.222, 8.431], [-1.968, 3.917, 8.492], [-2.045, 7.928, 8.79], [-7.812, 8.218, 9.898], [0.159, 7.495, 9.934], [-4.264, 7.944, 10.038], [0.95, 5.067, 10.408], [-0.869, 3.426, 10.728], [-4.468, 10.178, 10.764], [0.212, 1.598, 12.007], [-2.635, 4.286, 12.18], [-4.971, 7.019, 12.267], [2.227, 3.568, 12.491], [-0.496, 6.21, 12.581], [-3.029, 9.124, 12.649], [-1.167, 2.896, 14.238], [-6.387, 8.338, 14.256], [-1.73, 7.632, 14.282], [0.845, 4.898, 14.244], [-3.75, 5.658, 14.291], [-4.416, 10.371, 14.329], [-0.438, 6.268, 16.148], [0.224, 1.608, 16.053], [-3.095, 8.993, 16.17], [-2.441, 4.259, 16.087], [2.226, 3.618, 16.139], [-5.105, 6.99, 16.099], [-3.772, 5.616, 17.976], [0.9, 4.946, 17.955], [-6.468, 8.315, 17.977], [-1.763, 7.622, 17.959], [-1.103, 2.936, 17.974], [-4.457, 10.315, 17.957], [-3.141, 8.947, 19.769], [-2.422, 4.269, 19.825], [2.232, 3.626, 19.789], [-5.14, 6.957, 19.822], [-0.404, 6.292, 19.78], [0.228, 1.62, 19.86]]}}, {"contact_face": "(110)", "contact_strains_percent": [1.3, -4.5], "area_angstrom2": 96.7, "formula": "Al48As52P27Sc35", "electron_barrier_eV": 1.02, "hole_barrier_eV": 0.97, "interface_energy_J_per_m2": 1.18, "k_mesh": [4, 4, 1], "largest_force_eV_per_angstrom": 0.076, "relaxation_settled": true, "thickest_mixed_layer_angstrom": 0.0, "contact_atoms": 62, "contact_atoms_over_3.6_angstrom_from_the_semiconductors": 39, "structure_from_the_learned_potential": {"lattice_angstrom": [[4.014, 8.028, 0.0], [-8.028, 8.028, 0.0], [-2.527, 0.944, 35.937]], "species": ["P", "P", "Sc", "Sc", "Sc", "Sc", "P", "P", "Sc", "P", "Sc", "Sc", "Sc", "Sc", "P", "Sc", "As", "As", "As", "As", "As", "Al", "Al", "Al", "Al", "Al", "Al", "As", "As", "As", "As", "As", "As", "Al", "Al", "Al", "Al", "Al", "Al", "As", "As", "As", "As", "As", "As", "Al", "Al", "Al", "Al", "Al", "Al", "As", "As", "As", "As", "As", "As", "Al", "Al", "Al", "Al", "Al", "Al", "As", "As", "As", "As", "As", "As", "Al", "Al", "Al", "Al", "Al", "Al", "As", "As", "As", "As", "As", "As", "Al", "Al", "Al", "Al", "Al", "Al", "As", "As", "As", "As", "As", "As", "Al", "Al", "Al", "Al", "Al", "Al", "As", "As", "As", "As", "As", "As", "Al", "Al", "Al", "Al", "Al", "Al", "As", "As", "As", "As", "As", "P", "Sc", "Sc", "Sc", "Sc", "Sc", "Sc", "Sc", "P", "P", "Sc", "Sc", "P", "P", "P", "Sc", "Sc", "P", "Sc", "P", "Sc", "P", "Sc", "P", "Sc", "P", "Sc", "P", "Sc", "P", "Sc", "P", "Sc", "P", "Sc", "P", "Sc", "P", "Sc", "P", "Sc", "P", "Sc", "P", "Sc", "P"], "cartesian_positions_angstrom": [[-2.148, 10.489, -14.078], [3.461, 7.305, -14.072], [-3.328, 12.915, -14.079], [-0.984, 8.073, -14.026], [-4.142, 6.45, -14.032], [1.431, 3.302, -13.999], [0.147, 5.638, -13.999], [-5.416, 8.892, -14.02], [2.273, 9.68, -13.961], [-2.937, 4.015, -13.891], [1.761, 6.561, -12.343], [-3.732, 9.667, -12.302], [-0.724, 11.349, -12.184], [-6.991, 7.96, -12.196], [-5.682, 5.702, -12.102], [-1.339, 4.825, -12.006], [-4.916, 12.127, -12.013], [-2.64, 7.187, -11.977], [0.576, 9.024, -11.765], [-0.021, 2.351, -11.627], [-4.479, 14.099, -10.588], [-0.76, 7.32, -10.454], [-5.719, 10.252, -10.202], [-1.886, 1.89, -9.991], [-2.494, 10.082, -9.841], [-2.162, 13.953, -9.8], [1.38, 5.964, -9.446], [-2.065, 4.1, -8.886], [-6.013, 8.107, -8.695], [-1.868, 8.155, -8.44], [-2.023, 12.015, -8.41], [1.897, 3.864, -8.385], [2.025, 8.075, -8.344], [-3.902, 4.026, -7.21], [-4.012, 7.97, -7.203], [-0.204, 3.94, -7.173], [-7.935, 8.03, -7.083], [-4.068, 12.03, -7.025], [0.027, 8.135, -6.934], [-0.02, 2.003, -5.669], [-0.018, 5.986, -5.717], [0.018, 10.152, -5.63], [-4.004, 6.006, -5.729], [-4.012, 9.967, -5.708], [-4.006, 14.055, -5.666], [-2.007, 14.048, -4.257], [-6.021, 10.034, -4.257], [2.007, 6.021, -4.257], [-2.007, 2.007, -4.257], [-2.007, 6.021, -4.257], [-2.007, 10.034, -4.257], [-6.021, 8.028, -2.838], [2.007, 4.014, -2.838], [2.007, 8.028, -2.838], [-2.007, 4.014, -2.838], [-2.007, 8.028, -2.838], [-2.007, 12.041, -2.838], [-4.014, 4.014, -1.419], [-4.014, 8.028, -1.419], [-4.014, 12.041, -1.419], [0.0, 0.0, -1.419], [0.0, 4.014, -1.419], [0.0, 8.028, -1.419], [-4.014, 6.021, 0.0], [-4.014, 10.034, 0.0], [-4.014, 14.048, 0.0], [0.0, 2.007, 0.0], [0.0, 6.021, 0.0], [0.0, 10.034, 0.0], [2.007, 10.034, 1.419], [-2.007, 6.021, 1.419], [-2.007, 10.034, 1.419], [-6.021, 6.021, 1.419], [-6.021, 10.034, 1.419], [2.007, 6.021, 1.419], [-2.007, 4.014, 2.838], [-2.007, 8.028, 2.838], [-2.007, 12.041, 2.838], [-6.021, 8.028, 2.838], [2.007, 4.014, 2.838], [2.007, 8.028, 2.838], [0.0, 0.0, 4.257], [0.0, 4.014, 4.257], [0.0, 8.028, 4.257], [-4.014, 4.014, 4.257], [-4.014, 8.028, 4.257], [-4.014, 12.041, 4.257], [0.017, 2.008, 5.703], [-0.053, 6.028, 5.63], [-0.037, 10.039, 5.739], [-4.007, 6.017, 5.674], [-3.984, 10.03, 5.735], [-3.978, 14.042, 5.637], [1.991, 6.027, 6.922], [-2.0, 13.941, 7.089], [-2.006, 2.055, 7.102], [-2.009, 6.141, 7.108], [-6.001, 9.993, 7.138], [-2.019, 10.031, 7.263], [2.042, 7.96, 8.366], [1.968, 4.109, 8.399], [-2.065, 4.137, 8.479], [-5.912, 7.886, 8.497], [-2.109, 12.064, 8.723], [-1.958, 8.02, 8.753], [-3.972, 15.817, 9.766], [-0.026, 4.105, 9.82], [-3.996, 4.613, 9.913], [0.27, 8.081, 10.048], [-4.061, 7.396, 10.05], [-4.313, 11.994, 10.09], [0.018, 1.922, 10.676], [0.606, 11.18, 11.951], [-4.233, 14.522, 11.924], [-1.705, 9.911, 12.149], [0.318, 5.041, 12.109], [-4.813, 8.284, 12.225], [2.449, 8.937, 12.389], [-6.224, 10.614, 12.41], [-3.009, 12.19, 12.546], [-0.718, 7.447, 12.599], [-3.93, 5.881, 12.612], [-6.654, 7.44, 14.154], [2.125, 5.811, 14.134], [0.106, 1.786, 14.232], [-4.678, 11.455, 14.296], [-3.434, 9.052, 14.323], [-1.098, 4.187, 14.296], [0.92, 8.206, 14.337], [-2.29, 6.588, 14.382], [-1.493, 13.077, 14.38], [-0.321, 10.628, 14.452], [-0.673, 7.405, 16.262], [-4.292, 14.648, 16.085], [-3.109, 12.252, 16.243], [-2.669, 3.407, 16.219], [2.552, 9.013, 16.193], [-5.096, 8.233, 16.149], [-3.896, 5.82, 16.276], [0.536, 5.003, 16.119], [-6.303, 10.622, 16.18], [-1.894, 9.823, 16.268], [-0.266, 10.627, 18.15], [0.128, 1.803, 18.087], [-6.704, 7.422, 18.054], [-2.294, 6.609, 18.145], [-1.063, 4.213, 18.108], [-4.702, 11.435, 18.113], [-3.504, 9.027, 18.13], [0.934, 8.215, 18.114], [2.14, 5.814, 18.06], [-1.49, 13.034, 18.128], [-3.92, 5.791, 20.025], [0.523, 5.013, 20.017], [-6.313, 10.627, 19.982], [-1.87, 9.827, 20.07], [-0.693, 7.412, 20.007], [-4.268, 14.645, 19.984], [-3.064, 12.237, 20.014], [-2.681, 3.411, 20.065], [2.546, 9.032, 19.976], [-5.1, 8.216, 20.01]]}, "structure_relaxed_in_r2scan": {"lattice_angstrom": [[4.014, 8.028, 0.0], [-8.028, 8.028, 0.0], [-2.534, 0.947, 35.919]], "species": ["P", "P", "Sc", "Sc", "Sc", "Sc", "P", "P", "Sc", "P", "Sc", "Sc", "Sc", "Sc", "P", "Sc", "As", "As", "As", "As", "As", "Al", "Al", "Al", "Al", "Al", "Al", "As", "As", "As", "As", "As", "As", "Al", "Al", "Al", "Al", "Al", "Al", "As", "As", "As", "As", "As", "As", "Al", "Al", "Al", "Al", "Al", "Al", "As", "As", "As", "As", "As", "As", "Al", "Al", "Al", "Al", "Al", "Al", "As", "As", "As", "As", "As", "As", "Al", "Al", "Al", "Al", "Al", "Al", "As", "As", "As", "As", "As", "As", "Al", "Al", "Al", "Al", "Al", "Al", "As", "As", "As", "As", "As", "As", "Al", "Al", "Al", "Al", "Al", "Al", "As", "As", "As", "As", "As", "As", "Al", "Al", "Al", "Al", "Al", "Al", "As", "As", "As", "As", "As", "P", "Sc", "Sc", "Sc", "Sc", "Sc", "Sc", "Sc", "P", "P", "Sc", "Sc", "P", "P", "P", "Sc", "Sc", "P", "Sc", "P", "Sc", "P", "Sc", "P", "Sc", "P", "Sc", "P", "Sc", "P", "Sc", "P", "Sc", "P", "Sc", "P", "Sc", "P", "Sc", "P", "Sc", "P", "Sc", "P", "Sc", "P"], "cartesian_positions_angstrom": [[-2.139, 10.489, -14.065], [3.483, 7.311, -14.06], [-3.325, 12.912, -14.079], [-0.993, 8.071, -14.045], [-4.134, 6.45, -14.031], [1.466, 3.306, -14.018], [0.17, 5.639, -13.996], [-5.396, 8.889, -14.001], [2.28, 9.679, -13.984], [-2.938, 4.016, -13.885], [1.785, 6.573, -12.378], [-3.726, 9.68, -12.31], [-0.721, 11.333, -12.182], [-6.966, 7.956, -12.184], [-5.675, 5.679, -12.084], [-1.332, 4.831, -12.062], [-4.901, 12.172, -11.985], [-2.622, 7.189, -11.956], [0.6, 9.013, -11.733], [0.004, 2.363, -11.587], [-4.469, 14.141, -10.59], [-0.746, 7.325, -10.442], [-5.719, 10.26, -10.197], [-1.85, 1.879, -9.986], [-2.538, 10.1, -9.828], [-2.162, 13.958, -9.795], [1.41, 5.99, -9.447], [-2.074, 4.08, -8.871], [-6.026, 8.106, -8.668], [-1.871, 8.165, -8.441], [-2.029, 12.021, -8.397], [1.896, 3.871, -8.388], [2.012, 8.093, -8.319], [-3.909, 4.015, -7.201], [-4.01, 7.967, -7.205], [-0.208, 3.928, -7.181], [-7.942, 8.009, -7.076], [-4.076, 12.033, -7.024], [0.013, 8.14, -6.923], [-0.018, 1.994, -5.663], [-0.02, 5.98, -5.714], [0.014, 10.153, -5.612], [-4.004, 6.005, -5.723], [-4.014, 9.967, -5.703], [-4.011, 14.047, -5.649], [-2.007, 14.048, -4.257], [-6.021, 10.034, -4.257], [2.007, 6.021, -4.257], [-2.007, 2.007, -4.257], [-2.007, 6.021, -4.257], [-2.007, 10.034, -4.257], [-6.021, 8.028, -2.838], [2.007, 4.014, -2.838], [2.007, 8.028, -2.838], [-2.007, 4.014, -2.838], [-2.007, 8.028, -2.838], [-2.007, 12.041, -2.838], [-4.014, 4.014, -1.419], [-4.014, 8.028, -1.419], [-4.014, 12.041, -1.419], [0.0, 0.0, -1.419], [0.0, 4.014, -1.419], [0.0, 8.028, -1.419], [-4.014, 6.021, 0.0], [-4.014, 10.034, 0.0], [-4.014, 14.048, 0.0], [0.0, 2.007, 0.0], [0.0, 6.021, 0.0], [0.0, 10.034, 0.0], [2.007, 10.034, 1.419], [-2.007, 6.021, 1.419], [-2.007, 10.034, 1.419], [-6.021, 6.021, 1.419], [-6.021, 10.034, 1.419], [2.007, 6.021, 1.419], [-2.007, 4.014, 2.838], [-2.007, 8.028, 2.838], [-2.007, 12.041, 2.838], [-6.021, 8.028, 2.838], [2.007, 4.014, 2.838], [2.007, 8.028, 2.838], [0.0, 0.0, 4.257], [0.0, 4.014, 4.257], [0.0, 8.028, 4.257], [-4.014, 4.014, 4.257], [-4.014, 8.028, 4.257], [-4.014, 12.041, 4.257], [0.013, 2.007, 5.696], [-0.049, 6.03, 5.625], [-0.038, 10.038, 5.733], [-4.01, 6.018, 5.663], [-3.988, 10.029, 5.727], [-3.985, 14.043, 5.632], [1.989, 6.032, 6.932], [-2.004, 13.949, 7.076], [-2.003, 2.049, 7.105], [-2.01, 6.134, 7.094], [-6.01, 9.995, 7.135], [-2.022, 10.031, 7.255], [2.027, 7.964, 8.382], [1.969, 4.104, 8.393], [-2.042, 4.134, 8.464], [-5.942, 7.89, 8.483], [-2.104, 12.071, 8.698], [-1.988, 8.01, 8.73], [-3.989, 15.797, 9.788], [-0.009, 4.104, 9.833], [-3.981, 4.571, 9.89], [0.211, 8.088, 10.027], [-4.105, 7.412, 10.05], [-4.301, 11.965, 10.068], [0.022, 1.919, 10.654], [0.582, 11.137, 11.908], [-4.217, 14.52, 11.943], [-1.681, 9.929, 12.098], [0.306, 5.062, 12.095], [-4.788, 8.266, 12.216], [2.475, 8.948, 12.414], [-6.214, 10.599, 12.414], [-3.034, 12.183, 12.562], [-0.694, 7.459, 12.617], [-3.907, 5.868, 12.625], [-6.656, 7.428, 14.21], [2.136, 5.807, 14.209], [0.119, 1.788, 14.218], [-4.68, 11.439, 14.293], [-3.444, 9.032, 14.357], [-1.06, 4.206, 14.342], [0.935, 8.219, 14.334], [-2.277, 6.591, 14.374], [-1.483, 13.063, 14.356], [-0.31, 10.63, 14.459], [-0.665, 7.415, 16.274], [-4.281, 14.648, 16.097], [-3.1, 12.246, 16.247], [-2.666, 3.409, 16.202], [2.563, 9.023, 16.2], [-5.091, 8.227, 16.154], [-3.888, 5.815, 16.276], [0.545, 5.008, 16.139], [-6.298, 10.621, 16.189], [-1.885, 9.822, 16.25], [-0.259, 10.63, 18.146], [0.134, 1.805, 18.085], [-6.696, 7.425, 18.072], [-2.288, 6.611, 18.137], [-1.06, 4.211, 18.114], [-4.696, 11.43, 18.1], [-3.492, 9.021, 18.128], [0.946, 8.22, 18.103], [2.152, 5.817, 18.078], [-1.485, 13.034, 18.117], [-3.91, 5.784, 19.998], [0.528, 5.018, 20.007], [-6.306, 10.629, 19.956], [-1.87, 9.83, 20.062], [-0.678, 7.422, 19.978], [-4.265, 14.648, 19.986], [-3.066, 12.24, 19.983], [-2.672, 3.41, 20.055], [2.548, 9.033, 19.959], [-5.096, 8.215, 20.001]]}}, {"contact_face": "(100)", "contact_strains_percent": [6.7, 6.7], "area_angstrom2": 64.4, "formula": "Al28As28P24Sc26", "electron_barrier_eV": 0.02, "hole_barrier_eV": 1.97, "interface_energy_J_per_m2": 0.72, "depth_of_the_deepest_atom_whose_bonding_differs_from_the_bulks_angstrom": 4.3, "k_mesh": [4, 4, 1], "largest_force_eV_per_angstrom": 0.055, "relaxation_settled": true, "thickest_mixed_layer_angstrom": 0.6, "contact_atoms": 50, "contact_atoms_over_3.6_angstrom_from_the_semiconductors": 36, "structure_from_the_learned_potential": {"lattice_angstrom": [[8.028, 0.0, 0.0], [0.0, 8.028, 0.0], [2.017, 2.002, 35.965]], "species": ["Sc", "Sc", "P", "P", "P", "P", "Sc", "Sc", "Sc", "Sc", "Sc", "Sc", "P", "P", "P", "P", "Al", "Al", "Sc", "As", "As", "As", "As", "Al", "Al", "Al", "Al", "As", "As", "As", "As", "Al", "Al", "Al", "Al", "As", "As", "As", "As", "Al", "Al", "Al", "Al", "As", "As", "As", "As", "Al", "Al", "Al", "Al", "As", "As", "As", "As", "Al", "Al", "Al", "Al", "As", "As", "As", "As", "Al", "Al", "Al", "Al", "As", "As", "As", "As", "Sc", "Al", "Al", "P", "P", "P", "P", "Sc", "Sc", "Sc", "Sc", "Sc", "Sc", "P", "P", "P", "P", "Sc", "Sc", "Sc", "P", "Sc", "P", "Sc", "P", "Sc", "P", "Sc", "P", "Sc", "P", "Sc", "P", "Sc", "P"], "cartesian_positions_angstrom": [[4.015, 6.024, -14.147], [-0.002, 6.024, -14.113], [2.002, 3.989, -14.069], [2.002, 0.032, -14.066], [6.018, 3.989, -14.076], [6.018, 0.031, -14.075], [4.014, 2.012, -14.043], [-0.004, 2.012, -14.041], [1.939, 7.8, -11.556], [1.94, 4.245, -11.557], [6.09, 7.798, -11.561], [6.091, 4.244, -11.562], [4.012, 6.022, -11.541], [-0.0, 6.022, -11.456], [4.008, 2.009, -11.253], [8.021, 2.01, -11.205], [5.926, 2.006, -9.668], [2.093, 2.006, -9.663], [4.016, 6.02, -9.063], [6.003, 7.879, -8.587], [6.002, 4.158, -8.588], [2.022, 7.876, -8.585], [2.023, 4.16, -8.586], [8.026, 4.06, -7.133], [8.026, 7.981, -7.13], [4.014, 0.1, -7.067], [4.013, 3.912, -7.069], [4.014, 6.019, -5.739], [4.014, 2.006, -5.627], [8.028, 6.019, -5.685], [8.028, 2.008, -5.754], [6.021, 2.007, -4.257], [6.021, 6.021, -4.257], [2.007, 2.007, -4.257], [2.007, 6.021, -4.257], [6.021, 4.014, -2.838], [6.021, 0.0, -2.838], [2.007, 4.014, -2.838], [2.007, 0.0, -2.838], [0.0, 0.0, -1.419], [0.0, 4.014, -1.419], [4.014, 0.0, -1.419], [4.014, 4.014, -1.419], [0.0, 2.007, 0.0], [0.0, 6.021, 0.0], [4.014, 2.007, 0.0], [4.014, 6.021, 0.0], [2.007, 6.021, 1.419], [2.007, 2.007, 1.419], [6.021, 6.021, 1.419], [6.021, 2.007, 1.419], [2.007, 0.0, 2.838], [2.007, 4.014, 2.838], [6.021, 0.0, 2.838], [6.021, 4.014, 2.838], [4.014, 4.014, 4.257], [4.014, 0.0, 4.257], [8.028, 4.014, 4.257], [8.028, 0.0, 4.257], [4.014, 6.02, 5.686], [4.013, 2.007, 5.739], [8.028, 6.021, 5.753], [8.027, 2.006, 5.627], [1.909, 2.005, 7.066], [6.119, 2.008, 7.066], [2.053, 6.02, 7.132], [5.975, 6.022, 7.131], [2.152, 3.995, 8.586], [5.874, 3.996, 8.586], [2.155, 8.044, 8.585], [5.873, 0.018, 8.585], [4.012, 2.009, 9.065], [0.002, 0.084, 9.664], [0.001, 3.913, 9.665], [8.027, 6.017, 11.203], [0.0, 2.002, 11.253], [4.014, 6.028, 11.456], [4.013, 2.015, 11.543], [5.789, 4.09, 11.562], [2.235, 4.094, 11.562], [5.79, 7.966, 11.557], [2.237, 7.97, 11.559], [0.003, 6.02, 14.039], [0.004, 2.01, 14.041], [6.048, 4.018, 14.076], [1.98, 4.019, 14.077], [1.98, 0.003, 14.07], [6.05, 0.002, 14.067], [4.016, 6.025, 14.114], [4.018, 2.015, 14.149], [6.035, 4.016, 16.7], [4.016, 6.02, 16.686], [6.038, -0.0, 16.679], [4.016, 2.011, 16.698], [2.002, 4.016, 16.701], [0.003, 6.019, 16.646], [2.001, 0.001, 16.687], [0.003, 2.011, 16.65], [4.02, 2.018, 19.287], [2.009, 4.014, 19.318], [4.02, 6.01, 19.28], [2.009, 0.0, 19.281], [0.008, 2.017, 19.265], [6.028, 4.014, 19.315], [0.008, 6.01, 19.264], [6.028, 0.0, 19.268]]}, "structure_relaxed_in_r2scan": {"lattice_angstrom": [[8.028, 0.0, 0.0], [0.0, 8.028, 0.0], [2.013, 2.005, 35.939]], "species": ["Sc", "Sc", "P", "P", "P", "P", "Sc", "Sc", "Sc", "Sc", "Sc", "Sc", "P", "P", "P", "P", "Al", "Al", "Sc", "As", "As", "As", "As", "Al", "Al", "Al", "Al", "As", "As", "As", "As", "Al", "Al", "Al", "Al", "As", "As", "As", "As", "Al", "Al", "Al", "Al", "As", "As", "As", "As", "Al", "Al", "Al", "Al", "As", "As", "As", "As", "Al", "Al", "Al", "Al", "As", "As", "As", "As", "Al", "Al", "Al", "Al", "As", "As", "As", "As", "Sc", "Al", "Al", "P", "P", "P", "P", "Sc", "Sc", "Sc", "Sc", "Sc", "Sc", "P", "P", "P", "P", "Sc", "Sc", "Sc", "P", "Sc", "P", "Sc", "P", "Sc", "P", "Sc", "P", "Sc", "P", "Sc", "P", "Sc", "P"], "cartesian_positions_angstrom": [[4.013, 6.023, -14.143], [-0.001, 6.023, -14.113], [2.006, 3.991, -14.066], [2.006, 0.028, -14.061], [6.022, 3.992, -14.074], [6.021, 0.027, -14.073], [4.015, 2.01, -14.049], [-0.001, 2.009, -14.04], [1.938, 7.751, -11.566], [1.94, 4.291, -11.565], [6.085, 7.753, -11.571], [6.086, 4.29, -11.575], [4.014, 6.022, -11.543], [-0.002, 6.021, -11.447], [4.016, 2.007, -11.239], [8.027, 2.008, -11.176], [5.943, 2.008, -9.714], [2.088, 2.008, -9.713], [4.015, 6.021, -9.102], [5.993, 7.895, -8.563], [5.993, 4.147, -8.563], [2.036, 7.896, -8.562], [2.036, 4.147, -8.562], [8.028, 4.059, -7.155], [8.028, 7.983, -7.155], [4.015, 0.11, -7.07], [4.015, 3.904, -7.07], [4.014, 6.021, -5.716], [4.014, 2.007, -5.601], [8.027, 6.021, -5.671], [8.027, 2.008, -5.735], [6.021, 2.007, -4.257], [6.021, 6.021, -4.257], [2.007, 2.007, -4.257], [2.007, 6.021, -4.257], [6.021, 4.014, -2.838], [6.021, 0.0, -2.838], [2.007, 4.014, -2.838], [2.007, 0.0, -2.838], [0.0, 0.0, -1.419], [0.0, 4.014, -1.419], [4.014, 0.0, -1.419], [4.014, 4.014, -1.419], [0.0, 2.007, 0.0], [0.0, 6.021, 0.0], [4.014, 2.007, 0.0], [4.014, 6.021, 0.0], [2.007, 6.021, 1.419], [2.007, 2.007, 1.419], [6.021, 6.021, 1.419], [6.021, 2.007, 1.419], [2.007, 0.0, 2.838], [2.007, 4.014, 2.838], [6.021, 0.0, 2.838], [6.021, 4.014, 2.838], [4.014, 4.014, 4.257], [4.014, 0.0, 4.257], [8.028, 4.014, 4.257], [8.028, 0.0, 4.257], [4.015, 6.02, 5.67], [4.015, 2.008, 5.714], [8.028, 6.021, 5.734], [8.029, 2.007, 5.6], [1.898, 2.007, 7.068], [6.132, 2.008, 7.067], [2.052, 6.02, 7.153], [5.977, 6.021, 7.153], [2.141, 3.985, 8.56], [5.89, 3.985, 8.56], [2.142, 8.056, 8.56], [5.89, 0.03, 8.559], [4.015, 2.008, 9.1], [0.002, 0.079, 9.711], [0.002, 3.933, 9.712], [8.029, 6.018, 11.175], [0.003, 2.006, 11.238], [4.015, 6.022, 11.446], [4.016, 2.01, 11.542], [5.747, 4.083, 11.57], [2.284, 4.084, 11.574], [5.745, 7.962, 11.566], [2.285, 7.964, 11.564], [0.004, 6.021, 14.041], [0.004, 2.009, 14.05], [6.049, 4.016, 14.073], [1.986, 4.017, 14.074], [1.985, 0.001, 14.066], [6.05, 0.001, 14.061], [4.017, 6.022, 14.114], [4.017, 2.008, 14.143], [6.03, 4.014, 16.69], [4.018, 6.019, 16.672], [6.03, 0.002, 16.672], [4.018, 2.011, 16.691], [2.008, 4.014, 16.697], [0.006, 6.019, 16.636], [2.007, 0.002, 16.675], [0.006, 2.011, 16.64], [4.02, 2.012, 19.269], [2.01, 4.016, 19.304], [4.02, 6.016, 19.266], [2.01, -0.0, 19.269], [0.005, 2.012, 19.251], [6.03, 4.016, 19.3], [0.004, 6.018, 19.244], [6.029, -0.001, 19.249]]}}], "notes_on_the_results": {"notes": ["in cells 1 and 2 the two interfaces together are rich in the semiconductor's anions, as the search could choose among a face's endings and add atoms; a real contact with fewer to draw on could have another barrier", "the chemical potentials given are in the middle of the range that the two crystals allow; the search could add or remove atoms at those, as if from a reservoir, and the interface energy includes what that gained; had the two crystals been their only source, with pure elements left over, the same cells would give about 2.1 J/m², or less if those elements reacted in turn", "at electron barriers under 0.04 eV the Fermi level is inside r²SCAN's own conduction band, whose electrons may hold the barrier up"]}, "run_times": ["structure search with the learned potential PET-MAD, 5 runs (105 to 162 atoms): 396 to 693 s each on 16 vCPUs (AMD EPYC).", "r²SCAN relaxation in our DFT code, 3 runs (105 to 162 atoms): 51 to 139 s each on 16 vCPUs (AMD EPYC, Intel Xeon).", "r²SCAN single point in our DFT code (105 atoms): 244 s on 16 vCPUs (AMD EPYC).", "r²SCAN single point in our DFT code (162 atoms): 104 s on 60 vCPUs (AMD EPYC).", "r²SCAN single point in our DFT code (106 atoms): 78 s on 16 vCPUs (AMD EPYC)."]}